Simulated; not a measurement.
{"formula": "Zr8Fe2Zn", "space_group": "C2/m", "property": "electric field gradients and quadrupole couplings", "method": {"name": "r²SCAN", "program": "dft", "known_error": "In our tests on 74 crystals, none a known magnet or with a U, 83 quadrupole couplings lay typically 10% from the measured ones, but small ones can be far off, and in four salts with nearly degenerate d orbitals Fe's Mössbauer splittings were mostly 1.6 to 3 times too large."}, "notes": ["The gradients are for atoms at rest. Vzz is the tensor's principal value of largest size. A coupling is the size of eQVzz/h, for the isotope's tabulated quadrupole moment Q (Stone, IAEA, INDC(NDS)-0833, 2021). A site's number counts its element's sites in the structure's order.", "The gradients are those of the magnetic state, whose order, uneven filling of the orbitals or slight distortion can give a site a gradient or an asymmetry that the structure's symmetry forbids. Where it makes a site's atoms differ, the largest is given. An NQR line leaves out the hyperfine field of that order, which would split it.", "The remaining notes are on the crystal's structure and ground state.", "r²SCAN puts the magnetic metals Cr, Fe and Co too low in energy beside many of their compounds, so one that has been made can seem unstable, most of all where that element is among its competing phases.", "r²SCAN can give a metal moments that are too large, or that the real one lacks, and can choose the wrong order."], "caution": "Some of these results are doubtful; see the notes after them.", "values": {"sites": {"Zr1": {"Vzz_1e21_V_per_m2": 1.82, "asymmetry": 0.96, "isotope": "91Zr", "quadrupole_coupling_size_MHz": 7.75, "highest_NQR_line_MHz": 2.06}, "Zr2": {"Vzz_1e21_V_per_m2": 4.81, "asymmetry": 0.42, "isotope": "91Zr", "quadrupole_coupling_size_MHz": 20.5, "highest_NQR_line_MHz": 5.95}, "Zr3": {"Vzz_1e21_V_per_m2": -2.72, "asymmetry": 0.41, "isotope": "91Zr", "quadrupole_coupling_size_MHz": 11.6, "highest_NQR_line_MHz": 3.36}, "Zr4": {"Vzz_1e21_V_per_m2": 4.78, "asymmetry": 0.92, "isotope": "91Zr", "quadrupole_coupling_size_MHz": 20.3, "highest_NQR_line_MHz": 5.45}, "Fe": {"Vzz_1e21_V_per_m2": 3.73, "asymmetry": 0.81}, "Zn": {"Vzz_1e21_V_per_m2": 2.12, "asymmetry": 0.69, "Vzz_axis": "along b", "isotope": "67Zn", "quadrupole_coupling_size_MHz": 6.26, "highest_NQR_line_MHz": 1.74}}}, "structure": {"cell": {"a": 15.387, "b": 4.532, "c": 7.017, "beta": 115.67}, "sites": [["Zr", "4i", 0.0944, 0, 0.465], ["Zr", "4i", 0.1834, 0, 0.9738], ["Zr", "4i", 0.3187, 0, 0.7143], ["Zr", "4i", 0.454, 0, 0.2446], ["Fe", "4i", 0.3109, 0, 0.3593], ["Zn", "2a", 0, 0, 0]], "relaxed_in": "r²SCAN", "starting_structure": "a calculated one from the Alexandria database"}, "ground_state": {"method": "r²SCAN", "program": "dft", "energy_above_hull_meV_per_atom": 122, "magnetic_order": "antiferromagnetic"}, "notes_on_the_results": {"notes": ["At Zr1, Zr2, Zr3, Zr4 and Fe, a coarser mesh of k-points may change the gradient by up to a quarter, or by 0.04 × 10²¹ V/m² where it is small.", "Where the asymmetry is near 1, Vzz's sign and axis say little."]}, "run_times": {"this_property": ["r²SCAN single point with electric field gradients, 2 runs (22 atoms, spin-polarised): 2.5 min (216 k-points) and 3.4 min (432 k-points) on 16 vCPUs (Intel Xeon)."]}}